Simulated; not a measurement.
{"formula": "SrC2O2N2", "space_group": "R3c", "property": "point defect", "of": {"defect": "S on N's site", "site": ["N", "18b", 0.023, 0.1247, 0.6405]}, "method": {"name": "HSE06 supercell at one k-point, with the atoms held where r²SCAN left them after a search in PBEsol, and corrected for its size", "program": "VASP 6.6.1, with our DFT code for the band gap and the permittivities, and pydefect 0.10.1 for the correction"}, "notes": ["Charges from +1 to −1 were calculated, in a supercell of 84 atoms whose images lie 10.8 Å apart. There, at one mean-value k-point, away from Γ, VASP relaxed eleven defect structures with PBEsol, and then, with r²SCAN, the best at each charge that the defect held. A relaxation stops, often at its first step in the second functional, once it is predicted to gain under 4 meV more in the first or 8 meV in the second, and that gain is counted. One that runs out of steps may have up to 50 meV left. The size correction (after Kumagai and Oba) uses a static permittivity of 8.8 to 8.9 by axis. Of two sites it is on the one that is lowest at a charge of +1, by 0.11 eV in PBEsol. Its other charges were started only there, and on another site its levels may differ.", "Only the nearest neighbours are listed, so longer bonds may be left out.", "The remaining notes are on the crystal's structure and ground state.", "The gap in r²SCAN is typically 20 to 30% too narrow, by our tests."], "caution": "Some of these results are doubtful; see the notes after them.", "structure": {"cell": {"a": 11.914, "c": 12.56}, "sites": [["Sr", "18b", 0.0049, 0.3573, 0], ["C", "18b", 0.1204, 0.022, 0.1416], ["C", "18b", 0.1263, 0.0423, 0.8811], ["O", "18b", 0.141, 0.4278, 0.8132], ["O", "18b", 0.1704, 0.4175, 0.5421], ["N", "18b", 0.023, 0.1247, 0.6405], ["N", "18b", 0.0442, 0.1306, 0.3827]], "relaxed_in": "r²SCAN", "starting_structure": "a measured one from the Crystallography Open Database"}, "values": {"host_band_gap_eV": 5.38, "stable_charges": [1, 0, -1], "transition_levels": [{"charges": "+1/0", "above_valence_band_eV": 3.86, "below_conduction_band_eV": 1.52}, {"charges": "0/-1", "above_valence_band_eV": 5.1, "below_conduction_band_eV": 0.28}]}, "ground_state": {"method": "r²SCAN", "program": "our DFT code", "energy_above_hull_meV_per_atom": 0, "magnetic_order": "none"}, "notes_on_the_results": {"notes": ["VASP then ran HSE06 on three of the defect's structures and on the perfect cell, with the atoms held. Those are the states that were stable in r²SCAN or might become so, and the hybrid hasn't tested any other charge. The valence-band top is the perfect cell's highest level, moved by r²SCAN's step from its k-point to the true top, and the gap of 5.4 eV is HSE06's by our DFT code.", "As the Fermi level rises through the gap, the defect's charge goes from +1 to 0, then −1. (+1/0) lies 3.86 eV above the valence-band top and 1.52 eV below the conduction-band bottom. (0/−1) lies 5.10 eV above the valence-band top and 0.28 eV below the conduction-band bottom.", "Counting from the valence-band top, the study from r²SCAN's energies, in the same gap, has (+1/0) at 3.70 eV; (0/−1) at 4.92 eV.", "At a charge of +1, it has 2 C at 1.76 Å, where N had 2 C at 1.35 Å, and lies 0.4 Å off the site. At a charge of 0, with one unpaired electron and 56% of the atoms' spin on three C, it has 2 C at 1.78 Å, where N had 2 C at 1.35 Å, and lies 0.5 Å off the site. At a charge of −1, it has 2 C at 1.79 Å, where N had 2 C at 1.35 Å, and lies 0.6 Å off the site.", "In the study in r²SCAN, the last electron at a charge of −1 is bound hardly more deeply, if at all, than one that traps itself in the perfect crystal, which gains 0.60 eV with its self-interaction avoided. So it may belong or pass to the host, and that charge may not be stable. HSE06 often makes so wide a gap too narrow, by a few tenths of an eV or, in the widest, by over 2 eV, so levels may lie further from one edge or both than is given, and one just inside the true gap may be missed."], "on_the_method": {"known_error": "Twenty donors' levels were 0.13 eV from measured ones on average, but the eight deeper than 0.1 eV were 0.3 off and the worst 1.2."}}, "run_times": {"this_property": ["Our DFT code, r²SCAN single point (42 atoms, 3×3×3 k-mesh): 23 s on 4 vCPUs (Intel Xeon 6975P-C).", "Our DFT code, HSE06 single point with band energies (42 atoms, 3×3×3 k-mesh, bands at 1 k-point): 2.4 min on 16 vCPUs (AMD EPYC).", "Our DFT code, r²SCAN single point with band energies (42 atoms, 54 k-points, bands at 4 k-points): 15 s on 16 vCPUs (AMD EPYC).", "Our DFT code, r²SCAN DFPT Γ-point phonons, permittivity and Born charges with their ground state (42 atoms, 3×3×3 k-mesh, further k-points of its own for the field's response): 3.0 min on 16 vCPUs (AMD EPYC).", "pydefect, finite-size charge corrections, 12 runs: 2 to 3 s each on 4 vCPUs, summing to 28 s.", "Its runs, timed or not, include those on the perfect crystal, and the semilocal search for the defect's structures."]}}